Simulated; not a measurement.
{"formula": "Bi2Zr2O7", "space_group": "P2_1", "property": "band gap", "method": {"name": "HSE06, without phonons or spin–orbit coupling, but for the values that name the coupling", "program": "dft", "known_error": "In our tests on 56 compounds of Tl, Pb or Bi, HSE06 without spin–orbit coupling missed the measured gap by 0.5 eV on average, and was usually too wide."}, "notes": ["HSE06's band edges were sought on its k-mesh, at points where the ground state's bands lie at or near their edges, and where its own levels pointed to a narrower gap. So a place that symmetry doesn't fix is usually taken from those bands, and is only rough.", "The change that spin–orbit coupling makes to the gap is from HSE06 made self-consistent with it.", "HSE06's band edges weren't searched for again with the coupling, so its gap with that may really be narrower.", "In our tests on 16 gaps under 4 eV, HSE06 with the coupling was 0.2 eV narrower than measured on average, and it can be 1 eV narrower in an ionic crystal.", "Coordinates of k are in the reciprocal axes of the conventional cell."], "caution": "The crystal's structure or ground state is in some doubt; see the notes after the results.", "structure": {"cell": {"a": 8.06, "b": 5.764, "c": 13.801, "beta": 98.45}, "sites": [["Bi", "2a", 0.1322, -0.0028, 0.0601], ["Bi", "2a", 0.2235, 0.5, 0.3837], ["Bi", "2a", 0.2843, 0.9825, 0.6186], ["Bi", "2a", 0.3692, 0.4319, 0.9083], ["Zr", "2a", 0.0313, 0.5054, 0.6088], ["Zr", "2a", 0.0792, 0.9879, 0.8145], ["Zr", "2a", 0.4165, 0.4851, 0.178], ["Zr", "2a", 0.477, 0.0035, 0.3883], ["O", "2a", 0.0137, 0.204, 0.6857], ["O", "2a", 0.0608, 0.8153, 0.5212], ["O", "2a", 0.0821, 0.2561, 0.9187], ["O", "2a", 0.116, 0.779, 0.9345], ["O", "2a", 0.1242, 0.732, 0.718], ["O", "2a", 0.1802, 0.4316, 0.2154], ["O", "2a", 0.2235, 0.1037, 0.3886], ["O", "2a", 0.2709, 0.4118, 0.5827], ["O", "2a", 0.3308, 0.1027, 0.8179], ["O", "2a", 0.3769, 0.7878, 0.1003], ["O", "2a", 0.4, 0.2859, 0.0529], ["O", "2a", 0.428, 0.6922, 0.3174], ["O", "2a", 0.4531, 0.8157, 0.5222], ["O", "2a", 0.4858, 0.7295, 0.7212]], "relaxed_in": "r²SCAN", "starting_structure": "a calculated one from the Alexandria database"}, "values": {"band_gap_eV": 4.36, "gap_type": "indirect", "valence_top_at": "Γ", "conduction_bottom_at": "zone-boundary point k = (0.5, 0, 0)", "least_direct_gap_eV": 4.5, "least_direct_gap_at": "near k = (0.17, 0, −0.36)", "band_gap_with_spin_orbit_eV": 3.89, "least_direct_gap_with_spin_orbit_eV": 3.97}, "measured": ["Measured on Bi2Zr2O7 (defect fluorite, Fm-3m): band gap 2.27 eV (powder, UV-Vis-NIR diffuse reflectance)."], "ground_state": {"method": "r²SCAN", "program": "dft", "energy_above_hull_meV_per_atom": 62, "band_gap_eV": 3.62, "band_gap_with_spin_orbit_eV": 3.18, "magnetic_order": "none"}, "notes_on_the_results": {"notes": ["The remaining notes are on the crystal's structure and ground state.", "Another structure of this formula, one built by analogy with a form of Bi₂Hf₂O₇, in space group C2, lies 29 meV per atom below the crystal.", "The ground state's band edges weren't searched for again with spin–orbit coupling, so its gap with that may be too wide."]}, "run_times": {"this_property": ["HSE06 single point with band energies, 2 runs (44 atoms): 74 s (9 k-points, bands at 3 k-points) and 2.5 min (12 k-points, bands at 7 k-points) on 16 vCPUs (AMD EPYC).", "HSE06+SOC single point with band energies (44 atoms, 9 k-points, bands at 3 k-points): 30 min on 8 vCPUs (AMD EPYC).", "Together these used 5.0 vCPU-hours."]}}